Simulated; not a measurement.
{"formula": "La3Cu4In7", "space_group": "C2/m", "property": "Bader charges", "method": {"name": "r²SCAN, with Bader's analysis of the density", "program": "our DFT code", "known_error": "In our tests on over 100 crystals, our DFT code's and VASP's mean charges of an element differed by 0.01 e in the median, and by about 0.3 e at most, in perchlorates, where our DFT code's match a calculation with all the electrons."}, "notes": ["Sites are numbered by element in the order of the structure's list, and are given only where an element's atoms differ by 0.05 e or more.", "A Bader charge is not an oxidation state: in a salt it's usually smaller, and in an alloy it also counts how the atoms share the space.", "Our own script averages the atoms' charges, and gives any maximum of the density on a bond between two like atoms of a non-metal or metalloid to those atoms.", "Electrons between the atoms, as in an electride, count as an atom's unless the density has a maximum there."], "values": {"mean_charges_e": {"La": 1.43, "Cu": -0.6, "In": -0.27}, "charges_of_unlike_sites_e": {"La1": 1.52, "La2": 1.39, "Cu1": -0.57, "Cu2": -0.63, "In1": -0.32, "In2": -0.24, "In3": -0.31, "In4": -0.24}, "mean_basin_volumes_Å3": {"La": 23.5, "Cu": 18.8, "In": 24.5}}, "structure": {"cell": {"a": 17.003, "b": 4.524, "c": 10.189, "beta": 125.91}, "sites": [["La", "2a", 0, 0, 0], ["La", "4i", 0.3122, 0, 0.3013], ["Cu", "4i", 0.1304, 0, 0.8527], ["Cu", "4i", 0.3411, 0, 0.7231], ["In", "2c", 0, 0, 0.5], ["In", "4i", 0.1644, 0, 0.4258], ["In", "4i", 0.327, 0, 0.9677], ["In", "4i", 0.4939, 0, 0.7158]], "relaxed_in": "r²SCAN", "starting_structure": "a calculated one from the Alexandria database"}, "ground_state": {"method": "r²SCAN", "program": "our DFT code", "energy_above_hull_meV_per_atom": 31, "magnetic_order": "none"}, "run_times": {"this_property": ["Our DFT code, r²SCAN single point with Bader charges (14 atoms, 288 k-points): 23 s on 16 vCPUs (Intel Xeon)."]}}